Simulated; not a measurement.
{"formula": "KAgAl2Cl8", "space_group": "R-3", "property": "electric field gradients and quadrupole couplings", "method": {"name": "r²SCAN+rVV10", "program": "dft", "known_error": "In our tests on 74 crystals, 83 quadrupole couplings of various elements lay typically 10% from the measured ones, and within 25% four times in five, though small ones can be far off."}, "notes": ["The gradients are for atoms at rest. Vzz is the tensor's principal value of largest size. A coupling is the size of eQVzz/h, for the isotope's tabulated quadrupole moment Q (Stone, IAEA, INDC(NDS)-0833, 2021). A site's number counts its element's sites in the structure's order.", "The remaining notes are on the crystal's structure and ground state.", "r²SCAN+rVV10 puts Cu's and Ag's filled d levels too high, so such a compound's gap is typically 1 to 2 eV too narrow, and can close."], "values": {"sites": {"K": {"Vzz_1e21_V_per_m2": -0.31, "asymmetry": 0.0, "isotope": "39K", "quadrupole_coupling_size_MHz": 0.459, "highest_NQR_line_MHz": 0.229}, "Ag": {"Vzz_1e21_V_per_m2": -0.79, "asymmetry": 0.0}, "Al": {"Vzz_1e21_V_per_m2": -0.035, "asymmetry": 0.0, "isotope": "27Al", "quadrupole_coupling_size_MHz": 0.124, "highest_NQR_line_MHz": 0.037}, "Cl1": {"Vzz_1e21_V_per_m2": 10.6, "asymmetry": 0.0, "Vzz_axis": "along c (towards a neighbouring Al)", "isotope": "35Cl", "quadrupole_coupling_size_MHz": 21.0, "highest_NQR_line_MHz": 10.5}, "Cl2": {"Vzz_1e21_V_per_m2": 11.4, "asymmetry": 0.52, "Vzz_axis": "towards a neighbouring Al", "isotope": "35Cl", "quadrupole_coupling_size_MHz": 22.6, "highest_NQR_line_MHz": 11.8}}}, "structure": {"cell": {"a": 6.294, "c": 26.653}, "sites": [["K", "3a", 0, 0, 0], ["Ag", "3b", 0, 0, 0.5], ["Al", "6c", 0, 0, 0.2514], ["Cl", "6c", 0, 0, 0.3317], ["Cl", "18f", -0.0023, 0.3541, 0.44]], "relaxed_in": "r²SCAN+rVV10", "starting_structure": "a calculated one from the Alexandria database"}, "ground_state": {"method": "r²SCAN+rVV10", "program": "dft", "energy_above_hull_meV_per_atom": 4, "magnetic_order": "none"}, "notes_on_the_results": {"notes": ["By Löwdin's projections, Cl1's p orbital along the axis of Vzz holds 1.70 electrons, and the two across it 1.91 each on average; Cl2's p orbital along the axis of Vzz holds 1.70 electrons, and the two across it 1.90 each on average. These counts move charge from anions to cations, so they compare only between sites with like neighbours, and to about 0.03 electron. In our tests such counts followed large changes of a gradient, but not always those of about 10%."]}, "run_times": {"this_property": ["r²SCAN+rVV10 single point with electric field gradients (12 atoms, 196 k-points): 15 s on 16 vCPUs (Intel Xeon).", "r²SCAN+rVV10 single point (12 atoms, 196 k-points): 12 s on 16 vCPUs (Intel Xeon).", "Together these used 7.2 vCPU-minutes."]}}